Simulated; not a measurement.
{"material": "amorphous TeO₂", "defect": "electrons trapped by the film itself, singly and as a closed-shell pair", "method": "These results are calculated by density functional theory, in the hybrid HSE06 unless a key names another functional. The film is modelled by 6 periodic cells, with no surface, which were chosen from 8 for a low energy and a wide gap. First the learned potential PET-MAD-S 1.6 quenched them from the melt at about 50 K/ps, with springs to keep hot anions from pairing. r²SCAN then aged each by keeping whichever of over 100 local disturbances lowered it, and r²SCAN+rVV10 relaxed it to zero stress. Plain r²SCAN then relaxed its atoms once more. Each site is one cell, with the deepest trap that was found in it at each charge. A pair can lie elsewhere than a single carrier, or switch several bonds, so U needn't be one trap's. Our plane-wave PAW DFT code relaxed each charge at fixed volume and spin, first in r²SCAN (500 eV) from distorted starts and from the neighbouring charges' structures, and then in HSE06 (450 eV) from the best of those, at Γ. Spin–orbit coupling and zero-point motion are left out. Charged cells have Kumagai and Oba's correction, and vertical levels that of Gake et al., both in our own code, with the film's dielectric constants from perturbation theory in r²SCAN, at Γ in one to three of its cells.", "known_error": "In our tests, mostly on vacancies, H and main-group guests in oxides and nitrides, a site's thermodynamic level in HSE06 moved by 0.05 eV in VASP at the same structures (root mean square), by 0.2 in a cell four times as large, and by 0.2 with 60% more starts, which moved a mean of six sites by 0.1. Most hardly moved, and a few by 1 eV or more. Those starts moved HSE06's vertical levels by 0.4 eV, and formation energies in both HSE06 and r²SCAN by 0.2, apart from two sites in Si₃N₄. Where we compared them, HSE06's gaps of such cells lay from about 1.5 eV under measured ones (SiO₂ and AlN) to about 1 over (Nb₂O₅), so whether a level near an edge is in a real film's gap isn't settled.", "check_against_measurements": "In HSE06, eleven vertical levels in amorphous oxides were 0.9 eV from measured absorption, photoemission and detrapping energies (root mean square), which misses our bar of 0.6, though an absorption also has the attraction that these leave out. The error in a change was 1.2 eV, against 2.1 for predicting none. HSE06's thermodynamic levels in two silicate glasses failed against redox potentials in melts: under 80% of pairs were in order, and changes were worse than predicting none. A melt compensates each charge and these cells don't, and the errors follow the defect's charge, by about 1 eV for each unit.", "definitions": "A level is the Fermi level at which two relaxed charges are equal in energy, whatever barrier lies between them. A vertical level keeps the atoms of its first charge, and has no attraction between electron and hole. Each method's edges are its own highest filled and lowest empty levels of the same cell with nothing added. They can be tail states, and they and the film's own traps can lie on the miscoordinated atoms that a fast quench leaves. U is the level at which a charge gains an electron less that at which it loses one. A carrier counts as spread if under about half of it lies in a sphere of 15 atoms' volume. So small a cell can't hold a shallow, hydrogen-like state. A state with no unpaired electron is spin-restricted. Each method has its own state of each charge, which is the lowest that it found, except that one with a spread carrier has to be 0.7 eV lower to count. Charges that weren't tried can be lower, as the film itself can trap further carriers. A bond is any contact within 0.45 Å of the covalent radii's sum that no third atom bridges at over 80°. An atom's spin or share is that in its Voronoi cell.", "charges_tried": ["0", "−1", "−2"], "site": "6 of 6", "the_host_cells_atoms_by_number_of_bonds_in_r2scan": {"O": {"1": 6, "2": 59, "3": 3}, "Te": {"3": 7, "4": 23, "5": 4}}, "structure_before_relaxing_made_from_the_r2scan_host": {"lattice_angstrom": [[11.893, 0.335, 0.009], [0.335, 11.0, 0.235], [0.012, 0.231, 12.333]], "positions_angstrom": {"O1": [7.55, 8.55, 1.08], "O2": [6.77, 0.76, 7.57], "O3": [0.49, 6.57, 5.17], "O4": [11.77, 10.83, 11.58], "O5": [7.14, 11.31, 1.65], "O6": [11.79, 1.25, 8.59], "O7": [9.92, 4.62, 5.18], "O8": [5.36, 3.52, 10.26], "O9": [9.12, 1.61, 8.93], "O10": [6.45, 7.18, 3.12], "O11": [2.31, 1.28, 10.06], "O12": [8.0, 2.45, 2.32], "O13": [5.99, 5.73, 5.47], "O14": [1.18, 7.8, 7.3], "O15": [2.62, 2.95, 5.1], "O16": [5.87, 5.89, 0.74], "O17": [2.37, 4.57, 7.22], "O18": [4.67, 8.47, 11.64], "O19": [0.33, 5.23, 8.66], "O20": [9.49, 1.94, 4.45], "O21": [5.15, 10.5, 9.87], "O22": [4.75, 3.03, 7.01], "O23": [12.02, 5.08, 3.08], "O24": [9.6, 10.71, 3.03], "O25": [7.17, 8.66, 9.95], "O26": [8.67, 8.79, 7.75], "O27": [10.53, 3.58, 7.85], "O28": [7.69, 4.19, 4.2], "O29": [2.49, 6.7, 11.8], "O30": [4.27, 6.38, 3.49], "O31": [3.87, 4.59, 1.78], "O32": [3.88, 9.08, 4.12], "O33": [2.95, 2.08, 1.41], "O34": [7.34, 9.42, 3.81], "O35": [8.97, 10.5, 5.77], "O36": [11.97, 7.04, 1.03], "O37": [1.68, 7.37, 3.15], "O38": [3.4, 7.02, 5.8], "O39": [10.39, 8.61, 10.47], "O40": [5.71, 2.93, 1.18], "O41": [11.02, 10.19, 7.47], "O42": [11.5, 9.58, 4.54], "O43": [5.98, 11.1, 5.32], "O44": [7.02, 6.63, 7.92], "O45": [2.05, 9.34, 12.25], "O46": [8.48, 6.97, 4.86], "O47": [4.93, 9.66, 1.68], "O48": [6.75, 1.27, 10.22], "O49": [10.68, 5.1, 12.23], "O50": [0.17, 1.71, 5.9], "O51": [1.97, 10.31, 7.0], "O52": [6.76, 5.85, 10.38], "O53": [2.38, 4.11, 10.01], "O54": [2.14, 0.41, 4.41], "O55": [8.4, 6.03, 1.86], "O56": [5.5, 9.28, 7.5], "O57": [9.94, 6.26, 7.27], "O58": [1.45, 4.14, 0.64], "O59": [4.45, 5.66, 8.64], "O60": [4.56, 1.49, 11.74], "O61": [11.83, 10.4, 1.81], "O62": [11.96, 3.03, 10.88], "O63": [12.06, 2.37, 2.12], "O64": [8.02, 4.12, -0.04], "O65": [9.77, 2.14, 0.13], "O66": [2.4, 10.34, 2.27], "O67": [8.94, 10.88, 11.44], "O68": [3.01, 8.86, 9.11], "Te69": [5.48, 11.16, 7.09], "Te70": [7.69, 6.2, 12.4], "Te71": [3.32, 7.79, 0.53], "Te72": [5.19, 7.44, 4.88], "Te73": [11.39, 11.17, 3.56], "Te74": [8.03, 11.14, 4.19], "Te75": [7.47, 2.13, 0.58], "Te76": [11.85, 6.94, 3.16], "Te77": [4.01, 3.16, 0.29], "Te78": [0.59, 5.75, 12.0], "Te79": [1.16, 2.48, 9.3], "Te80": [8.04, 5.36, 5.77], "Te81": [1.28, 10.76, 0.58], "Te82": [9.39, 3.54, 3.5], "Te83": [11.35, 5.13, 6.92], "Te84": [6.1, 4.81, 8.95], "Te85": [4.83, 1.62, 9.88], "Te86": [1.46, 3.27, 2.43], "Te87": [3.81, 4.18, 5.95], "Te88": [10.31, 9.65, 11.97], "Te89": [1.27, 9.33, 8.45], "Te90": [10.04, 9.01, 6.4], "Te91": [10.11, 3.62, 11.16], "Te92": [8.23, 7.83, 2.92], "Te93": [1.81, 8.01, 5.26], "Te94": [4.98, 8.68, 9.41], "Te95": [2.32, 5.6, 8.85], "Te96": [10.45, 1.68, 7.33], "Te97": [3.95, 10.72, 3.24], "Te98": [8.3, 7.42, 9.07], "Te99": [8.28, 11.15, 9.47], "Te100": [6.38, 9.96, 0.51], "Te101": [1.98, 1.24, 6.09], "Te102": [5.51, 5.2, 2.56]}}, "gap_in_hse06_ev": 3.91, "gap_in_r2scan_ev": 3.09, "levels": [{"charges": "0/−1", "above_valence_edge_in_hse06_ev": 3.02, "below_conduction_edge_in_hse06_ev": 0.89, "above_valence_edge_in_r2scan_ev": 2.45}, {"charges": "−1/−2", "above_valence_edge_in_hse06_ev": 1.63, "below_conduction_edge_in_hse06_ev": 2.28, "above_valence_edge_in_r2scan_ev": 1.24}, {"charges": "0/−2", "above_valence_edge_in_hse06_ev": 2.33, "below_conduction_edge_in_hse06_ev": 1.58, "above_valence_edge_in_r2scan_ev": 1.84}], "vertical_levels": [{"from_charge": "−1", "to_charge": "0", "above_valence_edge_in_hse06_ev": 1.17, "below_conduction_edge_in_hse06_ev": 2.74}, {"from_charge": "−1", "to_charge": "−2", "above_valence_edge_in_hse06_ev": 3.47, "below_conduction_edge_in_hse06_ev": 0.44}, {"from_charge": "−2", "to_charge": "−1", "above_valence_edge_in_hse06_ev": 0.66, "below_conduction_edge_in_hse06_ev": 3.25}], "u_by_charge_in_hse06_ev": {"−1": -1.39}, "states_in_hse06": [{"charge": "0", "unpaired_electrons": 0, "lowest_of_the_charges_tried_at_fermi_levels": "below 2.33 eV", "unpaired_electrons_tried_in_either_method": [0], "starts": {"HSE06": 1, "r²SCAN": 5}, "largest_force_ev_per_angstrom": 0.04}, {"charge": "−1", "unpaired_electrons": 1, "carriers": "bound", "correction_included_in_hse06_ev": 0.08, "atoms_with_most_spin": [{"atom": "Te102", "spin": 0.54, "bonds": "O at 1.91, O at 1.95, O at 2.45 Å"}, {"atom": "O16", "spin": 0.12, "bonds": "Te at 1.83, Te at 2.45 Å"}], "other_minima": [{"uncorrected_energy_over_this_in_hse06_ev": 0.08, "unpaired_electrons": 1}, {"uncorrected_energy_over_this_in_hse06_ev": 0.31, "unpaired_electrons": 1}, {"uncorrected_energy_over_this_in_hse06_ev": 0.52, "unpaired_electrons": 1}, {"uncorrected_energy_over_this_in_hse06_ev": 0.56, "unpaired_electrons": 1}], "unpaired_electrons_tried_in_either_method": [1], "starts": {"HSE06": 7, "r²SCAN": 15}, "largest_force_ev_per_angstrom": 0.038, "relaxed_positions_of_atoms_that_moved_over_0.15_angstrom": {"O4": [11.86, 10.65, 11.61], "O16": [5.74, 5.79, 0.69], "O31": [3.74, 4.51, 1.82], "O39": [10.48, 8.4, 10.61], "O45": [2.16, 9.23, 12.41], "O52": [6.9, 5.78, 10.18], "O54": [2.27, 0.41, 4.5], "O65": [9.66, 2.18, 0.01], "O67": [9.05, 10.78, 11.33], "Te70": [7.48, 6.23, 12.45], "Te71": [3.48, 7.66, 0.54], "Te102": [5.29, 4.82, 2.9]}}, {"charge": "−2", "unpaired_electrons": 0, "carriers": "bound", "lowest_of_the_charges_tried_at_fermi_levels": "above 2.33 eV", "correction_included_in_hse06_ev": 0.19, "trapped_pairs": [{"what": "a pair of electrons", "mainly_on": [{"atom": "Te95", "share": 0.54, "bonds": "O at 1.97, O at 2.08, O at 2.27 Å"}]}], "unpaired_electrons_tried_in_either_method": [0], "starts": {"HSE06": 1, "r²SCAN": 24}, "largest_force_ev_per_angstrom": 0.018, "relaxed_positions_of_atoms_that_moved_over_0.15_angstrom": {"O2": [6.89, 1.17, 7.52], "O3": [0.4, 6.61, 5.37], "O5": [7.35, 11.28, 1.49], "O8": [5.52, 3.46, 10.3], "O11": [2.7, 1.92, 10.46], "O13": [5.82, 5.66, 5.25], "O14": [1.36, 7.91, 7.4], "O15": [2.84, 2.77, 5.32], "O17": [2.97, 2.92, 7.94], "O18": [4.76, 8.51, 12.24], "O19": [-0.04, 5.59, 8.6], "O21": [4.76, 10.55, 10.35], "O22": [5.35, 3.08, 6.53], "O23": [12.08, 5.01, 3.32], "O25": [6.59, 8.7, 9.66], "O26": [8.1, 8.68, 7.38], "O29": [2.49, 6.85, 12.24], "O30": [4.24, 6.47, 3.3], "O32": [3.79, 9.26, 4.24], "O34": [7.45, 9.41, 3.93], "O36": [11.87, 7.01, 1.3], "O37": [1.59, 7.29, 3.33], "O39": [11.03, 8.17, 11.05], "O41": [10.54, 9.74, 7.82], "O42": [11.52, 9.38, 4.37], "O43": [6.11, 11.52, 5.26], "O44": [6.81, 6.45, 7.76], "O45": [2.12, 9.51, 12.23], "O46": [8.42, 6.85, 4.79], "O47": [5.13, 9.89, 2.01], "O48": [6.79, 0.99, 10.22], "O50": [0.28, 2.12, 6.12], "O51": [0.9, 10.41, 6.65], "O52": [6.74, 5.92, 10.2], "O53": [2.01, 4.59, 10.1], "O54": [1.85, 0.52, 4.27], "O56": [5.33, 9.92, 7.57], "O57": [9.66, 6.16, 7.17], "O58": [1.42, 4.25, 0.8], "O59": [4.59, 5.09, 8.3], "O60": [4.79, 1.5, 11.84], "O62": [12.08, 3.04, 11.07], "O66": [2.5, 10.4, 2.15], "O67": [9.1, 10.32, 10.95], "O68": [2.8, 10.08, 8.57], "Te69": [5.56, 11.98, 6.94], "Te71": [3.21, 8.02, 0.9], "Te76": [11.77, 6.85, 3.34], "Te78": [0.6, 5.92, 12.15], "Te79": [1.45, 2.89, 9.49], "Te80": [7.97, 5.26, 5.68], "Te83": [11.17, 5.13, 6.9], "Te84": [6.28, 4.6, 8.91], "Te87": [3.72, 4.06, 6.64], "Te88": [10.44, 9.58, 12.05], "Te89": [0.93, 9.63, 8.36], "Te90": [9.69, 8.93, 6.4], "Te91": [10.26, 3.62, 11.21], "Te94": [4.54, 9.19, 9.09], "Te95": [1.85, 6.13, 8.72], "Te96": [10.6, 1.72, 7.34], "Te97": [3.87, 10.87, 3.34], "Te98": [7.8, 7.48, 8.95], "Te99": [8.29, 11.14, 9.25], "Te100": [6.25, 9.87, 0.54]}}]}